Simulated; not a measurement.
{"fragment": "TiCpCl", "formula": "TiC5H5Cl", "abbreviations": {"Cp": "cyclopentadienyl, C5H5"}, "face": "TiSi(210)", "about": "Part of a network of reactions for the thermal atomic layer deposition of TiSi on itself. The slab was cut from the crystal at rev-vdW-DF2's lattice (a = 6.520, b = 3.632, c = 4.994 Å), and is 8.2 Å thick, with its lowest 56% of atoms held and Si outermost. In rev-vdW-DF2 it had the lowest surface energy of 38 endings of 9 low-index faces that aren't polar, each in its smallest cell, at chemical potentials midway between those of the film's equilibria with its two neighbouring solids. In rev-vdW-DF2's tests of this slab with Cl, CO and an adatom, a finer k-mesh than the energies' moved an energy of adsorption by up to 0.005 eV (0.3%), a wider cell (where the site was the same) by 0.006 eV (0.4%), and more held layers by 0.03 eV (1.6%), where the percentages are of those energies' mean size.", "method": "Plane-wave PAW DFT. rev-vdW-DF2 made the structures and vibrations, from starts that learned potentials proposed, and r²SCAN+rVV10, optB88-vdW and RPBE are single points on those structures. optB88-vdW is close kin to rev-vdW-DF2, so their agreement shows little, and RPBE has no dispersion, so it binds large fragments too weakly. A star marks what is adsorbed. Each fragment is alone in its cell on a clean face, where a film that grows is crowded and rough. Energies are electronic, with no zero-point energy unless they say so. The slab is Ti32Si32, with its lowest 36 atoms held, in a cell of 0.97 nm² by 25 Å, with a dipole correction. Its k-mesh is 2×2 shifted for structures and 3×3 shifted for energies, which are extrapolated from a Gaussian smearing of 0.2 eV. Each energy had a search for lower electronic states. rev-vdW-DF2's also tested for a magnet, and the other methods have spin only where it found one. Free molecules and solids were relaxed in rev-vdW-DF2 too, in cells and meshes of their own, and each method has one cutoff for them and the slab. Atoms count as bonded within 1.22 times the sum of their covalent radii plus 0.1 Å, and hollows of different stacking aren't told apart. Wavenumbers are with the slab held still, so by the reduced mass the stretch of a bond to one of its atoms is too low, by up to about half where that atom is much the lighter.", "search": "The learned potential PET-MAD relaxed 112 starts, which were made by docking it at random sites. It then tried 96 changes to the lowest. Another learned potential relaxed 144 more starts. DFT relaxed 5 of the proposed structures.", "known_errors": ["Against 9 binding energies of H, O and small molecules on Ru, Rh and Ir, derived from measurements, the mean absolute error was 0.33 eV (29% of the mean size) in rev-vdW-DF2, 0.49 (43%) in r²SCAN+rVV10, 0.33 (29%) in optB88-vdW and 0.29 (25%) in RPBE. In rev-vdW-DF2, all of them were too strong. RPBE's error is mostly that of NH₃ and two alkanes, which it binds too weakly or not at all. In rev-vdW-DF2, 7 differences between them of over 0.2 eV (0.61 on average) were 25% off, and 100% had the right sign. So rev-vdW-DF2 missed our pass mark (0.2 eV and 25%, with differences under 50% off and 85% right in sign). Trends between faces are barely tested. No measured case had a halogen, a precursor or a large ligand, or was on Mo or a compound.", "In all 26 whole reactions that were checked against tabulated enthalpies (of metal halides, carbonyls and RuO₄), all four methods put the way from the gaseous precursor to the film too far uphill, by a mean 1.6 to 1.9 eV a molecule (47% to 57% of the mean size). Their spread doesn't show this error, and how it's shared among the steps is unknown.", "A random 75 early fragments were searched again, about three times as hard and from another seed. In rev-vdW-DF2 that found a state over 0.1 eV lower (3% of a mean formation energy) in 6 of them, by at most 0.8 eV. The larger ones among them had had about 50 to 65 starts on PET-MAD, where later ones have 112."], "first_starts_that_became_something_else_on_PET-MAD": {"TiH(cyclo[CCHCHCHCH])Cl*": 1}, "formation_energy_eV": {"reaction": "Ti(solid) + 5 CH4(g) + HCl(g) → TiCpCl* + 8 H2(g)", "rev-vdW-DF2": 1.76, "r²SCAN+rVV10": 2.27, "optB88-vdW": 1.68, "RPBE": 3.6, "range": "1.92 eV, 82% of their mean size (0.59 eV without RPBE)", "signs": "agree"}, "in_rev-vdW-DF2": {"bonded": "Ti to 2 Si and 3 Ti; C to 1 Ti; Cl to 1 Ti", "bonds_to_the_slab_Å": {"Ti1–Si(s)": [2.46, 2.74], "Ti1–Ti(s)": [2.98, 3.16, 3.34], "C6–Ti(s)": [2.63], "Cl12–Ti(s)": [2.45]}, "own_bonds_Å": {"Ti1–C2": 2.38, "Ti1–C4": 2.37, "C2–C4": 1.41, "Ti1–C6": 2.32, "C4–C6": 1.43, "Ti1–C8": 2.35, "C6–C8": 1.43, "Ti1–C10": 2.37, "C2–C10": 1.43, "C8–C10": 1.41, "Ti1–Cl12": 2.38}, "bader_charge_e": 0.13, "bader_charges_e": {"Ti1": 1.33, "C2": -0.13, "C4": -0.14, "C6": -0.27, "C8": -0.14, "C10": -0.12, "Cl12": -0.67}, "work_function_eV": {"clean": 4.59, "with_it": 4.01}, "d_band_centre_of_the_bonded_atoms_when_clean_eV": 1.03, "largest_move_of_a_slab_atom_Å": 0.26, "wavenumbers_cm-1": "56 74 91 104 115 142 177 209 273 306 343 381 590 592 781 788 813 822 850 888 935 956 1007 1038 1054 1112 1221 1331 1359 1405 1419 2860 3126 3134 3141 3152", "poses_and_their_eV_above_it_on_the_structures_mesh": [["Ti to 2 Si and 3 Ti; C to 1 Ti; Cl to 1 Ti", 0.0], ["Ti to 2 Si and 2 Ti; C to 1 Ti; Cl to 1 Ti", 0.03], ["Ti to 3 Si and 2 Ti; Cl to 1 Ti", 0.37]], "structure_Å": "Ti1 0.00 0.00 1.53; C2 -0.56 -0.99 3.62; H3 -1.53 -0.77 4.07; C4 -0.29 -2.03 2.71; H5 -0.98 -2.79 2.37; C6 1.08 -1.91 2.29; H7 1.66 -2.71 1.80; C8 1.65 -0.81 3.00; H9 2.68 -0.46 2.91; C10 0.64 -0.23 3.80; H11 0.74 0.65 4.43; Cl12 -0.63 2.20 2.18; Si(s) -0.09 -0.25 -0.92; Ti(s) 2.19 0.92 -0.81; Ti(s) -0.68 2.27 -0.27; Ti(s) 1.52 -2.08 -0.30; Si(s) -2.29 0.15 0.04"}, "run_times": ["a search for a fragment's poses with the learned potential PET-MAD (76 atoms): 1,137 s on 16 vCPUs (Intel Xeon).", "relaxations with a learned potential, and not DFT (76 atoms): 25 s on one shared H100.", "rev-vdW-DF2 relaxation of a slab, 6 runs (64 to 76 atoms): 52 to 951 s each on 16 vCPUs (AMD EPYC, Intel Xeon).", "rev-vdW-DF2 single point on a slab, with a search for lower electronic states, 4 runs (64 to 76 atoms): 60 to 390 s each on 16 vCPUs (AMD EPYC, Intel Xeon).", "r²SCAN+rVV10 single point on a slab, with a search for lower electronic states, 2 runs (64 to 76 atoms): 200 to 346 s each on 16 vCPUs (Intel Xeon).", "optB88-vdW single point on a slab, with a search for lower electronic states, 2 runs (64 to 76 atoms): 57 to 72 s each on 16 vCPUs (AMD EPYC, Intel Xeon).", "RPBE single point on a slab, with a search for lower electronic states, 2 runs (64 to 76 atoms): 32 to 37 s each on 16 vCPUs (AMD EPYC, Intel Xeon).", "rev-vdW-DF2 force constants of an adsorbate by finite differences in the DFT code, 2 runs (76 atoms): 337 to 1,021 s each on 16 vCPUs (AMD EPYC, Intel Xeon)."]}